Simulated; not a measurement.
{"formula": "Rh2ZrAl", "space_group": "I4/mmm", "property": "Bader charges", "method": {"name": "r²SCAN, with Bader's analysis of the density", "program": "our DFT code", "known_error": "In our tests on over 100 crystals, our DFT code's and VASP's mean charges of an element differed by 0.01 e in the median, and by about 0.3 e at most, in perchlorates, where our DFT code's match a calculation with all the electrons."}, "notes": ["A Bader charge is not an oxidation state: in a salt it's usually smaller, and in an alloy it also counts how the atoms share the space.", "Our own script averages the atoms' charges, and gives any maximum of the density on a bond between two like atoms of a non-metal or metalloid to those atoms.", "Electrons between the atoms, as in an electride, count as an atom's unless the density has a maximum there."], "caution": "The crystal's structure or ground state is in some doubt; see the notes after the results.", "values": {"mean_charges_e": {"Rh": -1.57, "Zr": 1.7, "Al": 1.44}, "mean_basin_volumes_Å3": {"Rh": 20.9, "Zr": 12.1, "Al": 8.3}}, "structure": {"cell": {"a": 4.277, "c": 6.81}, "sites": [["Rh", "4d", 0, 0.5, 0.25], ["Zr", "2a", 0, 0, 0], ["Al", "2b", 0, 0, 0.5]], "relaxed_in": "r²SCAN", "starting_structure": "a calculated one from the Open Quantum Materials Database"}, "ground_state": {"method": "r²SCAN", "program": "our DFT code", "energy_above_hull_meV_per_atom": 0, "magnetic_order": "none"}, "notes_on_the_results": {"notes": ["The remaining notes are on the crystal's structure and ground state.", "Learned potentials relaxed some other structures of this formula and put them higher, and DFT didn't calculate them, so one may still be lower."]}, "run_times": {"this_property": ["Our DFT code, r²SCAN single point with Bader charges (4 atoms, 3,456 k-points): 18 s on 4 vCPUs (AMD EPYC)."]}}